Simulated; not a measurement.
{"formula": "BaSrRh2Si2", "space_group": "P4mm", "property": "electric field gradients and quadrupole couplings", "method": {"name": "r²SCAN+rVV10", "program": "dft", "known_error": "In our tests on 74 crystals, 83 quadrupole couplings of various elements lay typically 10% from the measured ones, and within 25% four times in five, though small ones can be far off."}, "notes": ["The gradients are for atoms at rest. Vzz is the tensor's principal value of largest size. A coupling is the size of eQVzz/h, for the isotope's tabulated quadrupole moment Q (Stone, IAEA, INDC(NDS)-0833, 2021). A site's number counts its element's sites in the structure's order."], "caution": "Some of these results are doubtful; see the notes after them.", "structure": {"cell": {"a": 4.079, "c": 9.373}, "sites": [["Ba", "1a", 0, 0, 0], ["Sr", "1b", 0.5, 0.5, 0.3985], ["Rh", "2c", 0.5, 0, 0.6853], ["Si", "1a", 0, 0, 0.557], ["Si", "1b", 0.5, 0.5, 0.8141]], "relaxed_in": "r²SCAN+rVV10", "starting_structure": "a calculated one from the Open Quantum Materials Database"}, "values": {"sites": {"Ba": {"Vzz_1e21_V_per_m2": -10.3, "asymmetry": 0.0, "Vzz_axis": "along c", "isotope": "137Ba", "quadrupole_coupling_size_MHz": 59.0, "highest_NQR_line_MHz": 29.5}, "Sr": {"Vzz_1e21_V_per_m2": -4.23, "asymmetry": 0.0, "isotope": "87Sr", "quadrupole_coupling_size_MHz": 31.2, "highest_NQR_line_MHz": 5.2}, "Rh": {"Vzz_1e21_V_per_m2": 1.55, "asymmetry": 0.0}, "Si1": {"Vzz_1e21_V_per_m2": 0.34, "asymmetry": 0.0}, "Si2": {"Vzz_1e21_V_per_m2": 0.06, "asymmetry": 0.0}}}, "ground_state": {"method": "r²SCAN+rVV10", "program": "dft", "energy_above_hull_meV_per_atom": 2, "magnetic_order": "none"}, "notes_on_the_results": {"notes": ["At Sr, Rh, Si1 and Si2, a coarser mesh of k-points may change the gradient by up to a quarter, or by 0.04 × 10²¹ V/m² where it is small."]}, "run_times": {"this_property": ["r²SCAN+rVV10 single point with electric field gradients (6 atoms, 2,352 k-points): 16 s on 16 vCPUs (AMD EPYC).", "r²SCAN+rVV10 single point with electric field gradients (6 atoms, 1,210 k-points): 27 s on 4 vCPUs (AMD EPYC).", "Together these used 6.1 vCPU-minutes."]}}